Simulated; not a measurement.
{"formula": "ScPaCl6", "space_group": "C2/m", "property": "relaxed structure and formation energy", "method": {"name": "r²SCAN+rVV10", "program": "dft", "known_error": "On compounds of Pa to Cm in our tests, with or without rVV10, it missed over 50 measured formation enthalpies by 0.07 to 0.08 eV per atom and 147 volumes by 2.2% on average. Its competing phases and elements may have used any of our builds. Put on one zero, their energies agreed within 0.13 meV per atom in nine of ten, but about one magnetic run in fifty ended in another state."}, "notes": ["A learned potential took the relaxation's first steps, and DFT finished it. No distortion of lower symmetry was looked for, except any that an order of spins or orbitals brings, so the crystal may be unstable against one.", "The values with spin–orbit coupling rest on a further run, with no atom moved and the spins started along c. All the others leave it out. With Pa to Cm we haven't tested the coupling's effect on the formation energy against measurement, and it can differ much between functionals and between programs.", "The hull is built from a list of measured and predicted phases of these elements, in the same method. Most of those were relaxed by a learned potential and then loosely by DFT, which in a few left the potential's cell as it was.", "In our tests the cohesive energies of 22 transition metals missed by 0.4 eV per atom on average, and a compound carries its elements' errors in proportion.", "In our tests the cohesive energies of Th to Cm missed by up to 1 eV per atom.", "A label such as Cl1 counts that element's sites, in the structure's order.", "Our list of phases has no other structure of this formula, so none was compared.", "Few compounds of Pa have been made, so a missing competing phase is likelier than usual.", "A partly filled 5f shell has several states in r²SCAN, and a calculation can end in one that is up to 0.1 eV per atom above the lowest, with another gap and another ranking of the magnetic orders.", "The moments on protactinium are the spins alone, without the orbital moment, which opposes the spin and is usually as large or larger. The real moments on protactinium, and their order, may be quite different, or they may vanish.", "Protactinium has no stable isotope, so this crystal is radioactive.", "Its gap is called direct or indirect in the zone of the magnetic cell, which is twice as large as the crystal's primitive cell and folds its bands. r²SCAN puts the filled 5f levels of protactinium too high and the empty ones too low, so the real gap may be much wider than r²SCAN's, as it was by 1.5 to 2 eV in our tests of three dioxides.", "r²SCAN+rVV10 can choose the wrong magnetic order, or give one to a crystal that really has none."], "values": {"formation_energy_eV_per_atom": -2.286, "energy_above_hull_meV_per_atom": 66, "cohesive_energy_eV_per_atom": 4.65, "band_gap_eV": 0.24, "gap_is_direct": false, "least_direct_gap_eV": 0.25, "density_g_per_cm3": 3.71, "volume_Å3_per_atom": 27.3, "magnetic_order": "antiferromagnetic", "kind_of_order_is_decided_in_this_method": true, "net_moment_μB_per_formula_unit": 0.0, "formation_energy_with_spin_orbit_eV_per_atom": -2.277, "band_gap_with_spin_orbit_eV": 0.29, "dimensions_of_bonding": 2, "is_polar": false, "nearest_neighbours_Å": {"Sc–Cl": 2.53, "Pa–Cl": 2.7}, "neighbours": {"Sc": "6 Cl (4 at 2.53 and 2 at 2.54 Å) [ScCl₆ octahedron]", "Pa": "6 Cl at 2.70 Å [PaCl₆ octahedron, angles 84 to 96°]", "Cl1": "1 Sc at 2.54 Å and 1 Pa at 2.70 Å", "Cl2": "1 Sc at 2.53 Å and 1 Pa at 2.70 Å"}, "shortest_distances_of_other_pairs_Å": {"Sc–Pa": 3.79}, "lowest_mixture_of_other_formulas": [{"formula": "PaCl3", "space_group": "P6_3/m", "share_of_atoms": 0.5, "formation_energy_eV_per_atom": -2.192, "structure_is_by_analogy": true}, {"formula": "ScCl3", "space_group": "R-3", "share_of_atoms": 0.5, "formation_energy_eV_per_atom": -2.51, "structure_is_from": "the Materials Project"}], "energy_above_that_mixture_meV_per_atom": 66}, "structure": {"cell": {"a": 6.478, "b": 11.006, "c": 6.453, "beta": 108.27}, "sites": [["Sc", "2a", 0, 0, 0], ["Pa", "2d", 0, 0.5, 0.5], ["Cl", "4i", 0.2487, 0, 0.7639], ["Cl", "8j", 0.2294, 0.1637, 0.2399]], "relaxed_in": "r²SCAN+rVV10", "before_relaxation": {"source": "a calculated one from the Alexandria database", "space_group": "C2/m", "cell": {"a": 6.5, "b": 12.69, "c": 6.495, "beta": 108.67}, "sites": [["Sc", "2a", 0, 0, 0], ["Pa", "2d", 0, 0.5, 0.5], ["Cl", "4i", 0.246, 0, 0.7575], ["Cl", "8j", 0.2351, 0.1433, 0.2381]]}}, "notes_on_the_results": {"notes": ["Through its 6 Cl, Sc shares edges with 2 Pa, and corners with 2 Pa. Through its 6 Cl, Pa shares edges with 2 Sc, and corners with 2 Sc.", "The strongest bonds, judged by their lengths, form layers, and the shortest contact between those is Cl–Cl at 3.70 Å.", "The formation energy is relative to hcp Sc (ferromagnetic in r²SCAN+rVV10, unlike the real metal; the moments lower that metal by about 40 meV per Sc atom), tetragonal Pa and Cl₂ molecules.", "Spin–orbit coupling changes the gap by at most a third, and on average narrows the direct gaps by under a third of the least one, so the bands are taken not to be inverted by it."]}, "run_times": {"relaxation_and_ground_state": ["The learned potential PET-MAD, first guess at the structure, which DFT may not use (8 atoms): 14 s on 4 vCPUs (Intel Xeon).", "r²SCAN+rVV10 single point, 6 runs (8 atoms): from 10 s (84 k-points, light settings) to 17 s (96 k-points, spin-polarised, light settings) on 4 vCPUs (Intel Xeon), summing to 92 s.", "r²SCAN+rVV10 single point, 15 runs (spin-polarised): from 6 s (16 atoms, 60 k-points, light settings) to 33 s (16 atoms, 42 k-points, light settings) on 16 vCPUs, summing to 3.9 min.", "r²SCAN+rVV10 relaxation, 4 runs (spin-polarised): from 10 s (8 atoms, 84 k-points, 2 steps) to 34 s (8 atoms, 192 k-points, 5 steps) on 16 vCPUs (Intel Xeon), summing to 95 s.", "r²SCAN+rVV10 single point (8 atoms, 84 k-points, spin-polarised, light settings): 30 s on 4 vCPUs (Intel Xeon).", "r²SCAN+rVV10 single point with band energies, 3 runs (16 atoms, spin-polarised): from 20 s (32 k-points, bands at 11 k-points) to 39 s (96 k-points, bands at 125 k-points) on 16 vCPUs (Intel Xeon), summing to 93 s.", "r²SCAN+rVV10+SOC single point with band energies, 2 runs (16 atoms, 32 k-points): 62 s (with a search for the band edges over many further k-points) and 65 s (bands at 11 k-points) on 16 vCPUs (Intel Xeon).", "Together these used 2.6 vCPU-hours."]}}